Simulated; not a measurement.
{"formula": "Ni6Be5B", "space_group": "Cmmm", "property": "orbital make-up of the electronic states", "method": {"name": "r²SCAN, with Löwdin's projections of the states", "program": "our DFT code", "known_error": "In our tests on 61 crystals, our DFT code and VASP agreed within 0.05 eV on a centre and 1 point on a share nine times in ten, but another choice of orbitals often changes a share by 10 to 60% of itself, and typically moves a centre by 0.1 eV, or by 0.3 for an early metal's d and 0.7 for a metal's p."}, "notes": ["Our DFT code projects the states on free atoms' orbitals, made orthogonal by Löwdin's method, and our own script averages over energy, so counts and shares are approximate.", "A shell's centre is the mean energy of the middle 80% of its filled states, over all its element's atoms, and its marks are the means around their 10% and 90% points. Its count includes its share of the bonds, so a formally empty shell has one too.", "Energies are from the Fermi level, and states are counted down to −12 eV, or −17 for B 2p. A shell may have gaps between its marks, so its centre is a mean and needn't be a level. Weight in a distant band can pull a mark far out, and the centre too.", "Densities of states are of both spins, and are converged to about 5%, except beside narrow peaks and in dips. Those at the Fermi level are averaged over about 0.1 eV, so beside a steep edge they take in its tail.", "The rest of the states lies in shells that aren't named, such as most elements' outer s, or in no orbital, as between the atoms. Most metals' empty p shells aren't projected on, so their neighbours' counts and shares take in part of that weight."], "caution": "The crystal's structure or ground state is in some doubt; see the notes after the results.", "structure": {"cell": {"a": 3.639, "b": 10.914, "c": 5.139}, "sites": [["Ni", "4k", 0, 0, 0.2597], ["Ni", "8n", 0, 0.3386, 0.2549], ["Be", "2b", 0.5, 0, 0], ["Be", "4i", 0, 0.169, 0], ["Be", "4j", 0, 0.1717, 0.5], ["B", "2c", 0.5, 0, 0.5]], "relaxed_in": "r²SCAN", "starting_structure": "a calculated one from the Alexandria database"}, "values": {"filled_shells": {"Ni 3d": {"electrons_per_atom": 8.8, "centre_eV": -2.76, "lower_mark_eV": -4.8, "upper_mark_eV": -1.4}, "B 2p": {"electrons_per_atom": 2.6, "centre_eV": -5.09, "lower_mark_eV": -8.0, "upper_mark_eV": -1.7}}, "states_at_the_fermi_level_per_eV_per_atom": 0.38, "mean_states_per_eV_per_atom_in_ranges_from_the_fermi_level": {"−1.5 to 0 eV": 0.35, "−0.3 to 0 eV": 0.38, "0 to 0.3 eV": 0.47, "0 to 1.5 eV": 0.34}, "shares_at_the_fermi_level_percent": {"Ni 3d": 66, "B 2p": 6, "the rest": 28}, "states_at_the_fermi_level_per_eV_per_atom_of_its_element": {"Ni 3d": 0.5, "B 2p": 0.27}}, "ground_state": {"method": "r²SCAN", "program": "our DFT code", "energy_above_hull_meV_per_atom": 35, "magnetic_order": "ferromagnetic", "kind_of_order_is_decided_in_this_method": false}, "notes_on_the_results": {"notes": ["Within 1.5 eV of the Fermi level the density of states, per eV and atom and averaged over about 0.1 eV, is highest (1.01) at the lower end of that range. Within 1.5 eV of the Fermi level it is lowest (0.23) at the upper end of that range.", "The remaining notes are on the crystal's structure and ground state.", "The magnetic order is undecided, since the lowest states are too close to rank with confidence. DFT often gives a metal weak moments that the real one lacks, so this one's may not be real."]}, "run_times": {"this_property": ["Our DFT code, r²SCAN single point with density of states (12 atoms, 700 k-points, 4,693-point k-mesh for the density of states, spin-polarised): 81 s on 16 vCPUs (Intel Xeon)."]}}